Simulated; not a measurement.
{"formula": "C17H23Cl2N3O2Zn", "space_group": "P1", "property": "relaxed structure and formation energy", "method": {"name": "r²SCAN+rVV10", "program": "dft", "known_error": "On molecular and organic crystals with hydrogen in our tests, none with a Hubbard U, it put 14 formation energies 0.1 eV per atom below their measured enthalpies, and made volumes 5% too small, on average. Its competing phases and elements may have used any of our builds. Put on one zero, their energies agreed within 0.13 meV per atom in nine of ten, but about one magnetic run in fifty ended in another state."}, "notes": ["The hull is built from a list of measured and predicted phases of these elements, in the same method. Most of those were relaxed by a learned potential and then loosely by DFT, which in a few left the potential's cell as it was.", "The formation energy leaves out zero-point energy, which matters with so much hydrogen.", "The cohesive energy is relative to free atoms, and not to free molecules.", "An organic compound can lie far above the hull and still keep, since its bonds change only over high barriers.", "The groups are judged by their atoms' distances, and leave out bonds to metals.", "A label such as N1 counts that element's sites, in the structure's order.", "The formation energy is relative to N₂ molecules, H₂ molecules, hcp Zn, graphite, O₂ molecules and Cl₂ molecules.", "Our list of phases has no other structure of this formula, so none was compared.", "In a crystal of molecules, the gap in r²SCAN+rVV10 was typically 35 to 45% narrower than by G₀W₀ in our tests."], "structure": {"cell": {"a": 7.337, "b": 8.311, "c": 8.531, "alpha": 113.54, "beta": 97.68, "gamma": 101.83}, "sites": [["N", "1a", 0, 0, 0], ["N", "1a", 0.1818, 0.7454, 0.882], ["N", "1a", 0.4445, 0.8314, 0.7201], ["H", "1a", 0.0642, 0.5586, 0.4627], ["H", "1a", 0.0383, 0.277, 0.8865], ["H", "1a", 0.1127, 0.179, 0.4364], ["H", "1a", 0.1407, 0.363, 0.1897], ["H", "1a", 0.2576, 0.1487, 0.2825], ["H", "1a", 0.3016, 0.3628, 0.4609], ["H", "1a", 0.2596, 0.777, 0.3887], ["H", "1a", 0.3184, 0.3607, 0.7743], ["H", "1a", 0.3785, 0.7978, 0.2279], ["H", "1a", 0.3918, 0.6219, 0.29], ["H", "1a", 0.4467, 0.1164, 0.6123], ["H", "1a", 0.5405, 0.1308, 0.4376], ["H", "1a", 0.6046, 0.5721, 0.4543], ["H", "1a", 0.6178, 0.9846, 0.1121], ["H", "1a", 0.6934, 0.8815, 0.426], ["H", "1a", 0.6986, 0.1883, 0.6401], ["H", "1a", 0.7268, 0.9639, 0.7389], ["H", "1a", 0.8085, 0.6858, 0.6369], ["H", "1a", 0.7945, 0.0687, 0.3129], ["H", "1a", 0.8198, 0.1728, 0.0239], ["H", "1a", 0.8759, 0.3743, 0.4409], ["H", "1a", 0.8583, 0.467, 0.2877], ["H", "1a", 0.8522, 0.505, 1.004], ["Zn", "1a", 0.2451, 0.9847, 0.8477], ["C", "1a", 0.0343, 0.7036, 0.9485], ["C", "1a", 0.0546, 0.2974, 0.2548], ["C", "1a", 0.0789, 0.4108, 0.8888], ["C", "1a", 0.1878, 0.2431, 0.3645], ["C", "1a", 0.2356, 0.4556, 0.8235], ["C", "1a", 0.2805, 0.6246, 0.8205], ["C", "1a", 0.3887, 0.7644, 0.34], ["C", "1a", 0.4304, 0.6869, 0.7432], ["C", "1a", 0.5638, 0.0945, 0.5469], ["C", "1a", 0.5684, 0.896, 0.482], ["C", "1a", 0.6078, 0.851, 0.6385], ["C", "1a", 0.6568, 0.6688, 0.5936], ["C", "1a", 0.7691, 0.0124, 0.1702], ["C", "1a", 0.9042, 0.1287, 0.1065], ["C", "1a", 0.9576, 0.4316, 0.3674], ["C", "1a", 0.9475, 0.8533, 0.0181], ["C", "1a", 0.9755, 0.5355, 0.9528], ["O", "1a", 0.5518, 0.5879, 0.6916], ["O", "1a", 0.8168, 0.8383, 0.1098], ["Cl", "1a", 0.0627, 0.9698, 0.6077], ["Cl", "1a", 0.4638, 0.246, 0.0389]], "relaxed_in": "r²SCAN+rVV10", "before_relaxation": {"source": "a measured one from the Crystallography Open Database", "space_group": "P1", "cell": {"a": 7.439, "b": 8.441, "c": 8.741, "alpha": 113.03, "beta": 97.04, "gamma": 101.82}, "sites": [["N", "1a", 0, 0, 0], ["N", "1a", 0.1735, 0.7462, 0.876], ["N", "1a", 0.4338, 0.8291, 0.7141], ["H", "1a", 0.0302, 0.5238, 0.4434], ["H", "1a", 0.0351, 0.3029, 0.8848], ["H", "1a", 0.0966, 0.1813, 0.4149], ["H", "1a", 0.1208, 0.3539, 0.1923], ["H", "1a", 0.2339, 0.1579, 0.2851], ["H", "1a", 0.2651, 0.3484, 0.4418], ["H", "1a", 0.2717, 0.7822, 0.3945], ["H", "1a", 0.2954, 0.3763, 0.7745], ["H", "1a", 0.375, 0.799, 0.2491], ["H", "1a", 0.389, 0.6447, 0.3092], ["H", "1a", 0.4561, 0.1091, 0.608], ["H", "1a", 0.5313, 0.1178, 0.4468], ["H", "1a", 0.6046, 0.5913, 0.4647], ["H", "1a", 0.6309, 0.9906, 0.1096], ["H", "1a", 0.6692, 0.8825, 0.4269], ["H", "1a", 0.6778, 0.1687, 0.6201], ["H", "1a", 0.7062, 0.946, 0.7226], ["H", "1a", 0.7802, 0.6855, 0.6273], ["H", "1a", 0.7833, 0.0634, 0.2864], ["H", "1a", 0.8244, 0.1625, 0.0254], ["H", "1a", 0.8524, 0.3579, 0.4009], ["H", "1a", 0.865, 0.4573, 0.2781], ["H", "1a", 0.8663, 0.5139, 0.9961], ["Zn", "1a", 0.2382, 0.9856, 0.8435], ["C", "1a", 0.0297, 0.7052, 0.9437], ["C", "1a", 0.0406, 0.2901, 0.2459], ["C", "1a", 0.0715, 0.417, 0.8836], ["C", "1a", 0.1706, 0.24, 0.3568], ["C", "1a", 0.2239, 0.4588, 0.8166], ["C", "1a", 0.2689, 0.6247, 0.8128], ["C", "1a", 0.3831, 0.7688, 0.3467], ["C", "1a", 0.4169, 0.686, 0.7343], ["C", "1a", 0.5559, 0.0901, 0.545], ["C", "1a", 0.5599, 0.8941, 0.4825], ["C", "1a", 0.5978, 0.8489, 0.6342], ["C", "1a", 0.6436, 0.6672, 0.5892], ["C", "1a", 0.7638, 0.0077, 0.1606], ["C", "1a", 0.8991, 0.1246, 0.1013], ["C", "1a", 0.9378, 0.4189, 0.3516], ["C", "1a", 0.9452, 0.8547, 0.0145], ["C", "1a", 0.971, 0.5408, 0.9493], ["O", "1a", 0.5346, 0.5848, 0.6815], ["O", "1a", 0.8111, 0.8361, 0.1008], ["Cl", "1a", 0.0554, 0.9736, 0.6147], ["Cl", "1a", 0.4552, 0.237, 0.0255]]}}, "values": {"formation_energy_eV_per_atom": -0.241, "energy_above_hull_meV_per_atom": 170, "cohesive_energy_eV_per_atom": 4.6, "band_gap_eV": 2.89, "gap_is_direct": false, "least_direct_gap_eV": 3.04, "density_g_per_cm3": 1.6, "volume_Å3_per_atom": 9.44, "magnetic_order": "none", "covalent_groups_of_non_metals_per_formula_unit": {"C17H23N3O2": 1}, "dimensions_of_bonding": 0, "is_polar": true, "nearest_neighbours_Å": {"H–C": 1.08, "N–C": 1.28, "C–O": 1.33, "N–Zn": 2.09, "Zn–Cl": 2.23}, "neighbours": {"N1 and N3": "2 C (1 at 1.28 and 1 at 1.47 to 1.48 Å) (107° apart) and 1 Zn at 2.24 to 2.35 Å", "N2": "2 C at 1.33 and 1.34 Å (120° apart) and 1 Zn at 2.09 Å", "H1, H2, H3, H4, H5, H6, H7, H8, H9, H10, H11, H12, H13, H14, H15, H16, H17, H18, H19, H20, H21, H22 and H23": "1 C at 1.08 to 1.10 Å", "Zn": "3 N (1 at 2.09, 1 at 2.24 and 1 at 2.35 Å) and 2 Cl at 2.23 and 2.24 Å", "C1 and C6": "1 N at 1.33 to 1.34 Å and 2 C at 1.39 to 1.46 Å", "C2 and C10": "1 H at 1.09 to 1.10 Å and 3 C at 1.52 to 1.54 Å", "C3, C5 and C17": "1 H at 1.08 Å and 2 C at 1.39 Å (C–C–C 118 to 120°)", "C4, C7, C9 and C15": "3 H at 1.09 to 1.10 Å and 1 C at 1.52 to 1.53 Å", "C8 and C16": "1 N at 1.28 Å, 1 O at 1.33 Å and 1 C at 1.46 Å", "C11 and C14": "1 H at 1.09 Å, 1 N at 1.47 to 1.48 Å and 2 C at 1.53 to 1.54 Å", "C12 and C13": "2 H at 1.09 Å (110° apart), 1 O at 1.46 to 1.47 Å and 1 C at 1.54 Å (O–C–C 104 to 105°)", "O1 and O2": "2 C at 1.33 to 1.47 Å (105° apart)", "Cl1 and Cl2": "1 Zn at 2.23 to 2.24 Å"}, "lowest_mixture_of_other_formulas": [{"formula": "C", "share_of_atoms": 0.302}, {"formula": "CH4", "space_group": "I-43m", "share_of_atoms": 0.26, "formation_energy_eV_per_atom": -0.258, "structure_is_from": "the Materials Project"}, {"formula": "NH4Cl", "space_group": "P-43m", "share_of_atoms": 0.25, "formation_energy_eV_per_atom": -0.706, "structure_is_from": "the Materials Project"}, {"formula": "NH3·H2O", "space_group": "Pbca", "share_of_atoms": 0.146, "formation_energy_eV_per_atom": -0.675}, {"formula": "ZnO", "space_group": "P6_3mc", "share_of_atoms": 0.042, "formation_energy_eV_per_atom": -1.665, "structure_is_from": "the Materials Project"}], "energy_above_that_mixture_meV_per_atom": 170}, "measured": ["Measured at 150 K: a = 7.439 Å, b = 8.441 Å, c = 8.741 Å, α = 113.03°, β = 97.04° and γ = 101.82° (Panosyan et al., Acta Crystallographica E, 2003; COD 2202367). The relaxed volume is 5.9% smaller. In the measured cell, the relaxed fractional coordinates put every atom but H within 0.11 Å of its measured place, and every H within 0.28 Å. A measured place of H is often rough, above all where it was found with X-rays, which hardly see H and put it too near the atom that it is bonded to.", "Measured: volume 10.04 Å³/atom (150 K, diffraction)."], "notes_on_the_results": {"notes": ["DFT reaches this structure both by itself and after a learned potential has taken the relaxation's first steps. No distortion of lower symmetry was looked for, except any that an order of spins or orbitals brings, so the crystal may be unstable against one.", "Its volume ends 6% smaller than in the measured structure from which it began. The calculation leaves out thermal and zero-point expansion.", "The strongest bonds, judged by their lengths, form separate ZnC₁₇O₂N₃H₂₃Cl₂ groups, and the shortest contact between those is H–H at 2.19 Å. Between atoms other than H it is C–Cl at 3.36 Å.", "No moments survive from a start with parallel spins.", "The band gap is indirect, from the zone-boundary point k = (0.5, 0, −0.5) to Γ. The least direct gap lies at a point near k = (−0.23, 0.04, 0.21). Here k is in the reciprocal axes of the conventional cell."]}, "run_times": {"relaxation_and_ground_state": ["The learned potential PET-MAD, first guess at the structure, which DFT may not use (48 atoms): 52 s on 4 vCPUs (AMD EPYC).", "r²SCAN+rVV10 single point, 2 runs (48 atoms, 3×3×3 k-mesh, spin-polarised): 24 to 25 s each on 16 vCPUs (AMD EPYC).", "r²SCAN+rVV10 relaxation, 5 runs (48 atoms): from 14 s (3×3×3 k-mesh, 2 steps) to 42 s (3×3×3 k-mesh, 13 steps) on 16 vCPUs (AMD EPYC), summing to 2.3 min.", "r²SCAN+rVV10 single point with band energies, 3 runs (48 atoms, 3×3×3 k-mesh): from 18 s (bands at 30 k-points) to 45 s (bands at 116 k-points) on 16 vCPUs (AMD EPYC), summing to 86 s.", "Together these used 76 vCPU-minutes."]}}